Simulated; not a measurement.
{"formula": "MgCdO2", "space_group": "I-42d", "property": "spin–orbit splittings at the band edges", "method": {"name": "r²SCAN with spin–orbit coupling", "program": "dft", "known_error": "In our tests on 11 semiconductors with no atom heavier than tellurium, r²SCAN's split-off energies were typically 5% under the measured ones (in Carrier and Wei, arXiv:cond-mat/0403409), while its gaps are usually too narrow, and its spin splittings have had only one test against measurement (Sakano et al., arXiv:1205.3005)."}, "notes": ["The bands, and so the gap, were made self-consistent with spin–orbit coupling, with no atom moved.", "The remaining notes are on the crystal's structure and ground state.", "The gap of an oxide of Zn, Cd, In or tetravalent Sn in r²SCAN is often half the real one."], "caution": "The crystal's structure or ground state is in some doubt; see the notes after the results.", "values": {"r²SCAN_gap_without_the_coupling_eV": 1.67, "r²SCAN_gap_with_the_coupling_eV": 1.67, "valence_top_at": "Γ", "conduction_bottom_at": "Γ", "valence_spin_splitting_meV": 0, "valence_spin_splitting_coefficient_α_eV_Å": "under 0.05", "conduction_spin_splitting_meV": 0, "conduction_spin_splitting_coefficient_α_eV_Å": "under 0.05"}, "structure": {"cell": {"a": 4.856, "c": 9.39}, "sites": [["Mg", "4a", 0, 0, 0], ["Cd", "4b", 0, 0, 0.5], ["O", "8d", 0.2089, 0.25, 0.125]], "relaxed_in": "r²SCAN", "starting_structure": "a calculated one from the Alexandria database"}, "ground_state": {"method": "r²SCAN", "program": "dft", "energy_above_hull_meV_per_atom": 111, "magnetic_order": "none"}, "notes_on_the_results": {"notes": ["Without the coupling, the valence edge at Γ has three levels within 167 meV. With it, the second pair of levels there lies 167 meV lower than the first, and the third 169 meV lower. The closest fit to one threefold level has a split-off energy of 3.7 meV. That doesn't count as a value, since unrelated levels can fit so small an energy by chance.", "Without the coupling, the conduction edge isn't a threefold level that lies clear of the other bands, so it gets no split-off energy.", "Spins at the valence edge: the band's two branches lie within 1 meV of each other. Near Γ they have no splitting that is linear in k, or one with a coefficient under 0.05 eV Å. The fit gives about 0.010, which is too small to be resolved here.", "Spins at the conduction edge: the band's two branches lie within 1 meV of each other. Near Γ they have no splitting that is linear in k, or one with a coefficient under 0.05 eV Å.", "The remaining notes are on the crystal's structure and ground state.", "Another structure of this formula, one from OQMD in space group R-3m, lies 53 meV per atom below the crystal."]}, "run_times": {"this_property": ["r²SCAN+SOC single point with band energies (8 atoms, 75 k-points, with a search for the band edges over many further k-points): 18 s on 16 vCPUs (AMD EPYC)."]}}